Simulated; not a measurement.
{"series": "Loss of SH from Sn(SH)Z3 as a radical, in the gas", "what_changes": "the ligand Z, which stays", "about": "These values are gathered from the members' own records, and the series may have further members that aren't given here. A pair of members is compared in the methods that have both. The methods disagree on it if two put it in opposite orders, each by more than any stated margin, and it's otherwise too close to tell if one is within that margin. Signs are counted likewise. A percentage is null where the mean size is within the margin. Agreement between methods doesn't show that they're right.", "quantities": [{"quantity": "the reaction's enthalpy at 298 K, in kJ/mol", "methods_and_checks": ["Single points, in Gaussian bases, on PBE0-D3(BJ) structures, with shared vibrational and spin–orbit terms. CCSD(T) is in a triple-zeta basis, with MP2's correction to quadruple zeta. A member may never have been made. The check that follows covers only the members that are marked as within it. On 36 measured main-group bond enthalpies (nearly all to H, halogens or alkyls, and none of them to Ga or In), ωB97M-V is off by a mean of 10 kJ/mol (3.1%), and passes the marks that were set beforehand."], "members": [{"member": "SnH3(SH) (Z = H)", "ωB97M-V": 305.2, "PBE0-D3(BJ)": 303.2, "r²SCAN-D4": 295.8, "ωB97M(2)": 308.2, "CCSD(T)": 302.6}, {"member": "SnMe3(SH) (Z = Me)", "ωB97M-V": 325.0, "PBE0-D3(BJ)": 321.8, "r²SCAN-D4": 314.1, "ωB97M(2)": 328.3, "CCSD(T)": 323.5}, {"member": "SnCl3(SH) (Z = Cl)", "ωB97M-V": 280.8, "PBE0-D3(BJ)": 275.2, "r²SCAN-D4": 267.1, "ωB97M(2)": 287.0, "CCSD(T)": 281.6}, {"member": "Sn(SH)4 (Z = SH, sulfanyl)", "ωB97M-V": 283.6, "PBE0-D3(BJ)": 277.3, "r²SCAN-D4": 267.4, "ωB97M(2)": 289.0, "CCSD(T)": 281.5}], "agreement": {"margin": 4.0, "all methods": {"on_each_member's_sign": {"agree": 4, "disagree": 0}, "on_each_pair's_order": {"agree": 5, "disagree": 0, "too_close_to_tell": 1}}, "PBE0-D3(BJ) against ωB97M-V": {"on_each_member's_sign": {"agree": 4, "disagree": 0}, "on_each_pair's_order": {"agree": 5, "disagree": 0, "too_close_to_tell": 1}, "mean_difference": -4.28, "mean_absolute_difference_as_percent_of_the_mean_size": 1.4, "mean_absolute_difference_in_changes_between_members_as_percent_of_their_mean_size": 9.9}, "r²SCAN-D4 against ωB97M-V": {"on_each_member's_sign": {"agree": 4, "disagree": 0}, "on_each_pair's_order": {"agree": 5, "disagree": 0, "too_close_to_tell": 1}, "mean_difference": -12.5, "mean_absolute_difference_as_percent_of_the_mean_size": 4.2, "mean_absolute_difference_in_changes_between_members_as_percent_of_their_mean_size": 15.0}, "ωB97M(2) against ωB97M-V": {"on_each_member's_sign": {"agree": 4, "disagree": 0}, "on_each_pair's_order": {"agree": 5, "disagree": 0, "too_close_to_tell": 1}, "mean_difference": 4.47, "mean_absolute_difference_as_percent_of_the_mean_size": 1.5, "mean_absolute_difference_in_changes_between_members_as_percent_of_their_mean_size": 7.6}, "CCSD(T) against ωB97M-V": {"on_each_member's_sign": {"agree": 4, "disagree": 0}, "on_each_pair's_order": {"agree": 5, "disagree": 0, "too_close_to_tell": 1}, "mean_difference": -1.35, "mean_absolute_difference_as_percent_of_the_mean_size": 0.6, "mean_absolute_difference_in_changes_between_members_as_percent_of_their_mean_size": 7.0}}}, {"quantity": "the length of the bond that breaks, in Å", "methods_and_checks": ["Relaxed in PBE0-D3(BJ), in the DFT code. On 33 measured gas-phase bond lengths, PBE0-D3(BJ) is off by a mean of 0.009 Å (0.5%), and passes the marks that were set beforehand."], "members": [{"member": "SnH3(SH) (Z = H)", "PBE0-D3(BJ)": 2.408}, {"member": "SnMe3(SH) (Z = Me)", "PBE0-D3(BJ)": 2.427}, {"member": "SnCl3(SH) (Z = Cl)", "PBE0-D3(BJ)": 2.366}, {"member": "Sn(SH)4 (Z = SH, sulfanyl)", "PBE0-D3(BJ)": 2.394}]}]}